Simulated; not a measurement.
{"formula": "PtHg", "space_group": "P4/mmm", "property": "orbital make-up of the electronic states", "method": {"name": "r²SCAN, with Löwdin's projections of the states", "program": "our DFT code", "known_error": "In our tests on 61 crystals, our DFT code and VASP agreed within 0.05 eV on a centre and 1 point on a share nine times in ten, but another choice of orbitals often changes a share by 10 to 60% of itself, and typically moves a centre by 0.1 eV, or by 0.3 for an early metal's d and 0.7 for a metal's p."}, "notes": ["Our DFT code projects the states on free atoms' orbitals, made orthogonal by Löwdin's method, and our own script averages over energy, so counts and shares are approximate.", "A shell's centre is the mean energy of the middle 80% of its filled states, over all its element's atoms, and its marks are the means around their 10% and 90% points. Its count includes its share of the bonds, so a formally empty shell has one too.", "Energies are from the Fermi level, and states are counted down to −12 eV, or −17 for Hg 5d. A shell may have gaps between its marks, so its centre is a mean and needn't be a level. Weight in a distant band can pull a mark far out, and the centre too.", "Densities of states are of both spins, and are converged to about 5%, except beside narrow peaks and in dips. Those at the Fermi level are averaged over about 0.1 eV, so beside a steep edge they take in its tail.", "These states are calculated without spin–orbit coupling, which would split Hg 5d and Pt 5d."], "caution": "Some of these results are doubtful; see the notes after them.", "structure": {"cell": {"a": 3.002, "c": 3.906}, "sites": [["Pt", "1a", 0, 0, 0], ["Hg", "1d", 0.5, 0.5, 0.5]], "relaxed_in": "r²SCAN", "starting_structure": "a measured one from the Crystallography Open Database"}, "values": {"filled_shells": {"Pt 5d": {"electrons_per_atom": 9.3, "centre_eV": -2.68, "lower_mark_eV": -5.3, "upper_mark_eV": -1.3}, "Hg 5d": {"electrons_per_atom": 9.9, "centre_eV": -7.71, "lower_mark_eV": -8.6, "upper_mark_eV": -5.8}}, "states_at_the_fermi_level_per_eV_per_atom": 0.24, "mean_states_per_eV_per_atom_in_ranges_from_the_fermi_level": {"−1.5 to 0 eV": 0.64, "−0.3 to 0 eV": 0.28, "0 to 0.3 eV": 0.22, "0 to 1.5 eV": 0.31}, "shares_at_the_fermi_level_percent": {"Pt 5d": 40, "Hg 5d": 4, "the rest": 55}, "states_at_the_fermi_level_per_eV_per_atom_of_its_element": {"Pt 5d": 0.2, "Hg 5d": 0.021}}, "ground_state": {"method": "r²SCAN", "program": "our DFT code", "energy_above_hull_meV_per_atom": 84, "magnetic_order": "none"}, "notes_on_the_results": {"notes": ["Within 1.5 eV of the Fermi level the density of states, per eV and atom and averaged over about 0.1 eV, is highest (2.07) at the lower end of that range. Within 1.5 eV of the Fermi level it is lowest (0.22) at +0.30 eV.", "The rest of the states lies in shells that aren't named, such as most elements' outer s, or in no orbital, as between the atoms. At the Fermi level it is so large that the named shells are a poor description. Most metals' empty p shells aren't projected on, so their neighbours' counts and shares take in part of that weight."]}, "run_times": {"this_property": ["Our DFT code, r²SCAN single point with density of states (2 atoms, 1,296 k-points, 8,228-point k-mesh for the density of states): 12 s on 4 vCPUs (AMD EPYC)."]}}